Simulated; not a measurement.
{"material": "amorphous SiO₂/largely crystalline HfO₂ with an oxide layer of 75% Lu and 25% Ge", "family": "dipole layers between amorphous silica and largely crystalline hafnia", "design": {"dopant": "Ge", "codopant": "Lu", "share": 75}, "added_cations_1e14_per_cm2": {"Ge": 1.81, "Lu": 5.44}, "method": "Learned potentials made this structure. NEP89 quenched the two films, and PET-MAD relaxed them, and then, with every mass set to 25 u, melted the middle of the stack at 5000 K, held it at 3200 K for 4.5 ps, cooled it to 1400 K in 9 ps and then to 100 K, and relaxed it. r²SCAN at 500 eV (PAW, Γ point, dipole correction) then relaxed it for up to 12 steps, towards 0.12 eV/Å. Atoms tagged 0 stayed where the potentials put them, and those tagged 2 moved as one body. The undoped stacks' and crystalline oxides' values were calculated beforehand in the DFT code, with the same PAW files. A threshold shift is the vacuum step of a blank, which is the same stack with a layer of HfO₂, less this stack's.", "check_against_measurements": "This method missed its check: for six elements, differences between mean shifts were 0.32 V off, where 0.25 was allowed and predicting no change gives 0.44. That supports a large change's direction, and not its size. The other quantities are unchecked. No measured shift was compared for Ge. No measured shift was compared for Lu.", "limits": "There is no silicon channel, gate metal or fixed charge, and the layer was put at the interface by hand. The potentials have no explicit long-range electrostatics. PET-MAD's energies favour large dipoles more than r²SCAN's do, so it probably exaggerates differences between layers. The slab's free faces can set its gap. The melt's height is fixed by an assumed volume for each oxide, which the added thickness mostly repeats.", "note": "This is one small glass. Its step scatters from glass to glass by 0.6 to 1.2 V, depending on the layer, so only the mean of many is a prediction. A state's shares are as the DFT code divides it among the atoms, and another division would give other shares.", "zero_of_the_shifts": "The blank only adds HfO₂ to HfO₂, which should shift nothing, yet its vacuum step lies 0.26 ± 0.05 V from that of the stack with no layer, for an unknown cause. So the zero of these shifts is unsure by about that much, and those from the blank were mostly more negative than the measured ones. This layer's mean shift is negative from the blank and positive from the stack with no layer, so the calculation doesn't show which way it moves a threshold.", "threshold_shift_of_all_cells_V": {"mean": -0.256, "standard_error": 0.082, "cells": 127, "mean_from_the_stack_with_no_layer": 0.015}, "r2SCAN": {"vacuum_step_hafnia_less_silica_eV": -1.041, "slab_gap_eV": 4.272, "highest_filled_state_shares": {"O": 0.91, "Si": 0.0, "Hf": 0.03, "Lu": 0.06, "Ge": 0.0}, "lowest_empty_state_shares": {"O": 0.56, "Si": 0.09, "Hf": 0.25, "Lu": 0.06, "Ge": 0.03}, "threshold_shift_V": -0.585, "largest_force_left_eV_per_angstrom": 0.675, "dopants": {"Ge": {"effective_coordination_number": 3.94, "oxygen_bond_angstrom": 1.751, "share_of_its_oxygens_on_Si": 0.0, "share_of_its_oxygens_on_Hf": 0.62}, "Lu": {"effective_coordination_number": 5.06, "oxygen_bond_angstrom": 2.206, "share_of_its_oxygens_on_Si": 0.36, "share_of_its_oxygens_on_Hf": 0.48}}, "Si_O_Si_bridges": 45, "oxygens_on_one_Si": 6, "O_O_bonds": 0}, "structure_from_the_learned_potentials": {"cell_angstrom": [10.5, 10.5, 29.0], "elements": "O Si O O O O O O O O O O O Si Si Si O O Si Si O O O O Si Si O Si Si O Si O Si O O O O Si O Si Si O O O Si O O O O O Si O O O O O O O Si O Si O Si O O Si Si Si Si O O O O Hf O O O Hf O O O Hf O O Hf O O Hf Hf O O Hf O O O O Hf O O O O Hf Hf O Hf O Hf Hf O Hf O O O Hf O O Hf O O Hf O O O Hf Hf O Hf O O O O Hf Hf O O Hf O O O O O Hf O O O Lu O O Lu Lu O Lu Ge O O O O O Lu O Ge O Lu O O", "tags": "100110001110111100110010000011100110110001111101011010011110000111001100121121222111221122211111122121222221211212221121221121112212211221112221111111111111111111111", "positions_angstrom": [[7.85, 5.094, 11.957], [8.002, 7.991, 5.994], [7.133, 3.147, 7.365], [8.072, 6.442, 9.382], [1.334, 6.846, 10.557], [8.863, 3.274, 5.457], [6.727, 7.056, 5.607], [1.797, 2.548, 8.444], [0.396, 8.942, 11.886], [6.93, 5.684, 15.734], [3.452, 7.866, 9.779], [3.029, 1.208, 6.53], [1.076, 1.728, 13.118], [3.598, 4.287, 12.069], [9.07, 3.847, 11.687], [4.491, 7.742, 13.034], [7.755, 9.486, 5.332], [6.931, 1.698, 5.108], [6.194, 5.332, 11.742], [4.751, 0.023, 11.897], [6.109, 5.636, 7.74], [7.339, 0.576, 7.468], [9.894, 3.557, 10.26], [2.779, 5.827, 8.346], [5.842, 5.8, 6.153], [6.678, 1.872, 8.235], [9.803, 2.257, 7.913], [6.895, 0.259, 5.91], [4.636, 8.822, 9.316], [2.917, 7.829, 12.56], [1.351, 7.6, 12.01], [10.271, 7.116, 8.125], [10.006, 3.238, 6.594], [3.217, 0.549, 11.92], [5.252, 4.138, 12.291], [5.298, 10.439, 5.912], [5.95, 5.33, 10.166], [7.455, 1.29, 11.309], [10.113, 4.796, 7.04], [2.876, 5.554, 6.746], [8.895, 7.682, 8.784], [7.148, 1.823, 9.787], [7.929, 3.132, 15.631], [8.417, 8.162, 12.386], [9.274, 9.13, 11.46], [2.847, 2.988, 11.482], [8.03, 8.326, 7.579], [3.414, 5.4, 10.886], [1.516, 6.285, 6.161], [8.206, 2.518, 12.093], [1.962, 1.655, 11.796], [4.183, 9.732, 8.078], [8.562, 0.117, 11.456], [0.881, 2.665, 5.945], [4.234, 6.1, 6.022], [9.244, 8.774, 9.878], [4.968, 9.345, 13.052], [5.058, 9.826, 10.485], [2.734, 6.419, 9.848], [3.01, 3.944, 6.552], [10.464, 6.344, 6.701], [6.355, 4.455, 5.338], [4.367, 0.51, 7.115], [3.055, 4.72, 13.489], [0.911, 1.472, 10.485], [6.491, 6.36, 9.085], [2.219, 2.569, 6.864], [7.271, 3.165, 5.752], [0.334, 2.464, 9.293], [5.894, 7.854, 9.075], [9.401, 7.14, 5.695], [5.075, 1.674, 8.018], [7.719, 8.93, 16.275], [9.147, 10.118, 23.464], [5.52, 7.626, 17.433], [5.925, 9.745, 18.711], [5.647, 8.655, 22.071], [9.059, 5.658, 19.667], [2.147, 0.878, 21.884], [2.148, 3.403, 22.072], [7.398, 0.912, 23.84], [7.344, 8.334, 18.259], [3.801, 4.729, 20.058], [7.136, 7.294, 20.044], [7.396, 7.536, 22.36], [3.896, 6.162, 23.832], [4.471, 3.554, 16.128], [3.856, 3.519, 18.355], [2.148, 10.12, 23.465], [3.898, 8.97, 23.892], [9.145, 0.872, 21.881], [5.57, 0.917, 19.732], [7.402, 1.663, 20.181], [5.233, 5.041, 18.017], [2.194, 2.185, 18.162], [9.217, 0.439, 14.937], [6.068, 2.409, 16.173], [3.898, 0.912, 23.835], [2.148, 8.653, 22.073], [8.706, 9.657, 19.024], [5.648, 6.129, 21.879], [2.122, 5.943, 19.656], [3.897, 2.287, 22.365], [9.147, 3.398, 22.076], [5.647, 4.872, 23.461], [7.394, 3.722, 23.89], [3.896, 7.538, 22.362], [0.456, 3.396, 17.862], [7.396, 8.97, 23.887], [3.985, 8.626, 18.444], [3.935, 2.154, 20.193], [0.398, 3.719, 23.89], [7.358, 4.699, 19.987], [5.648, 10.121, 23.464], [9.149, 8.649, 22.072], [0.394, 6.16, 23.84], [9.283, 0.994, 19.687], [3.966, 7.285, 20.04], [9.151, 6.122, 21.879], [2.106, 1.04, 19.8], [2.142, 6.126, 21.882], [3.898, 3.722, 23.89], [0.397, 7.221, 20.268], [0.046, 8.571, 18.795], [0.397, 7.533, 22.366], [9.69, 1.874, 18.013], [5.675, 5.723, 19.835], [1.991, 7.73, 18.242], [0.398, 8.969, 23.892], [7.397, 6.163, 23.832], [2.279, 4.759, 17.988], [2.147, 4.87, 23.464], [7.396, 2.285, 22.366], [3.623, 10.211, 19.572], [9.095, 4.569, 17.786], [0.398, 2.284, 22.364], [5.647, 3.404, 22.07], [10.182, 8.159, 14.795], [0.607, 10.193, 19.759], [0.417, 2.166, 20.301], [5.65, 0.878, 21.883], [9.147, 4.87, 23.464], [0.395, 0.91, 23.836], [0.593, 3.318, 15.862], [6.021, 1.036, 12.055], [1.316, 4.987, 14.587], [9.989, 4.166, 12.963], [2.482, 6.275, 15.751], [1.77, 8.166, 15.964], [9.163, 6.59, 13.537], [0.368, 4.758, 19.6], [9.946, 2.263, 14.356], [8.354, 4.793, 16.184], [5.584, 6.774, 12.279], [0.711, 6.561, 13.069], [9.66, 5.51, 15.291], [0.145, 9.36, 16.939], [9.082, 7.176, 18.272], [5.536, 9.22, 15.554], [4.72, 7.439, 14.598], [9.351, 9.416, 15.663], [5.519, 2.094, 18.089], [4.745, 5.739, 16.007], [3.558, 9.242, 16.543], [5.736, 0.759, 15.344]]}, "structure_after_r2SCAN": {"cell_angstrom": [10.5, 10.5, 29.0], "elements": "O Si O O O O O O O O O O O Si Si Si O O Si Si O O O O Si Si O Si Si O Si O Si O O O O Si O Si Si O O O Si O O O O O Si O O O O O O O Si O Si O Si O O Si Si Si Si O O O O Hf O O O Hf O O O Hf O O Hf O O Hf Hf O O Hf O O O O Hf O O O O Hf Hf O Hf O Hf Hf O Hf O O O Hf O O Hf O O Hf O O O Hf Hf O Hf O O O O Hf Hf O O Hf O O O O O Hf O O O Lu O O Lu Lu O Lu Ge O O O O O Lu O Ge O Lu O O", "tags": "100110001110111100110010000011100110110001111101011010011110000111001100121121222111221122211111122121222221211212221121221121112212211221112221111111111111111111111", "positions_angstrom": [[7.66, 4.943, 11.791], [8.002, 7.991, 5.994], [7.133, 3.147, 7.365], [8.027, 6.474, 9.397], [1.213, 6.821, 10.568], [8.863, 3.274, 5.457], [6.727, 7.056, 5.607], [1.797, 2.548, 8.444], [0.261, 8.918, 11.922], [5.851, 4.692, 15.459], [3.359, 7.86, 9.756], [3.029, 1.208, 6.53], [0.75, 1.729, 13.128], [3.438, 4.313, 12.09], [8.964, 3.806, 11.546], [4.338, 7.696, 13.034], [7.755, 9.486, 5.332], [6.931, 1.698, 5.108], [6.011, 5.275, 11.686], [4.596, 0.051, 11.946], [6.109, 5.636, 7.74], [7.339, 0.576, 7.468], [9.806, 3.513, 10.159], [2.779, 5.827, 8.346], [5.842, 5.8, 6.153], [6.678, 1.872, 8.235], [9.803, 2.257, 7.913], [6.895, 0.259, 5.91], [4.553, 8.829, 9.34], [2.807, 7.832, 12.457], [1.232, 7.578, 12.025], [10.271, 7.116, 8.125], [10.006, 3.238, 6.594], [3.069, 0.611, 12.019], [5.078, 4.062, 12.201], [5.298, 10.439, 5.912], [5.78, 5.404, 10.121], [7.352, 1.238, 11.303], [10.113, 4.796, 7.04], [2.876, 5.554, 6.746], [8.895, 7.682, 8.784], [7.103, 1.84, 9.798], [7.282, 2.64, 15.285], [8.238, 8.0, 12.03], [9.173, 9.092, 11.37], [2.558, 3.049, 11.647], [8.03, 8.326, 7.579], [3.269, 5.372, 10.87], [1.516, 6.285, 6.161], [8.186, 2.449, 12.079], [1.748, 1.652, 11.88], [4.183, 9.732, 8.078], [8.431, 0.056, 11.407], [0.881, 2.665, 5.945], [4.234, 6.1, 6.022], [9.313, 8.841, 9.778], [4.801, 9.311, 13.045], [4.86, 9.846, 10.529], [2.63, 6.425, 9.841], [3.01, 3.944, 6.552], [10.464, 6.344, 6.701], [6.355, 4.455, 5.338], [4.367, 0.51, 7.115], [2.978, 4.874, 13.51], [0.833, 1.449, 10.473], [6.44, 6.408, 9.082], [2.219, 2.569, 6.864], [7.271, 3.165, 5.752], [0.317, 2.439, 9.266], [5.845, 7.902, 9.098], [9.401, 7.14, 5.695], [5.075, 1.674, 8.018], [6.861, 8.889, 15.992], [8.177, 10.015, 23.07], [4.634, 7.141, 17.652], [4.947, 9.692, 17.966], [4.676, 8.551, 21.677], [8.082, 5.577, 19.309], [1.176, 0.774, 21.49], [1.177, 3.3, 21.679], [6.427, 0.808, 23.446], [6.445, 8.213, 17.994], [2.847, 4.673, 19.673], [6.295, 7.286, 19.793], [6.426, 7.433, 21.967], [2.925, 6.059, 23.438], [3.251, 3.422, 15.824], [2.855, 3.357, 18.015], [1.177, 10.016, 23.072], [2.928, 8.867, 23.498], [8.175, 0.769, 21.488], [4.61, 0.798, 19.258], [6.432, 1.513, 19.76], [4.348, 4.67, 17.676], [1.234, 1.96, 17.795], [8.564, 0.121, 14.397], [5.091, 2.588, 15.812], [2.927, 0.809, 23.442], [1.177, 8.549, 21.68], [7.776, 9.515, 18.721], [4.677, 6.025, 21.485], [1.136, 5.809, 19.325], [2.926, 2.184, 21.971], [8.176, 3.294, 21.682], [4.677, 4.768, 23.067], [6.424, 3.619, 23.497], [2.925, 7.435, 21.969], [-0.492, 3.225, 17.678], [6.426, 8.867, 23.494], [3.044, 8.454, 18.114], [2.995, 2.025, 19.791], [-0.572, 3.616, 23.497], [6.356, 4.71, 19.559], [4.678, 10.018, 23.07], [8.178, 8.546, 21.679], [-0.576, 6.057, 23.447], [8.327, 0.859, 19.314], [2.927, 7.211, 19.764], [8.18, 6.018, 21.486], [1.174, 0.852, 19.428], [1.171, 6.023, 21.488], [2.927, 3.618, 23.497], [-0.577, 7.111, 19.888], [-0.876, 8.445, 18.42], [-0.574, 7.429, 21.972], [8.74, 1.666, 17.625], [4.661, 5.75, 19.339], [1.058, 7.603, 17.881], [-0.573, 8.866, 23.498], [6.426, 6.06, 23.438], [1.243, 4.574, 17.715], [1.176, 4.767, 23.07], [6.425, 2.181, 21.972], [2.746, 10.066, 19.208], [8.18, 4.384, 17.446], [-0.573, 2.181, 21.971], [4.676, 3.301, 21.676], [9.352, 7.89, 14.654], [-0.334, 10.046, 19.415], [-0.517, 2.057, 19.869], [4.679, 0.775, 21.49], [8.177, 4.766, 23.071], [-0.576, 0.806, 23.442], [-0.218, 3.202, 15.658], [5.919, 1.02, 12.045], [0.995, 4.561, 14.392], [9.934, 4.288, 12.712], [1.769, 6.094, 15.603], [0.919, 7.952, 15.586], [8.954, 6.422, 13.193], [-0.628, 4.639, 19.34], [9.261, 2.019, 14.181], [7.53, 4.315, 15.795], [5.451, 6.695, 12.335], [0.622, 6.645, 13.2], [8.616, 5.243, 14.856], [-0.674, 9.307, 16.61], [8.147, 7.06, 17.853], [4.758, 9.523, 15.44], [4.414, 7.424, 14.606], [8.514, 9.235, 15.374], [4.546, 1.954, 17.652], [3.892, 5.588, 15.72], [2.737, 9.008, 16.191], [4.771, 0.977, 14.846]]}, "run_times": ["melt and quench of 2 cells with the learned potential PET-MAD, 64 runs (165 atoms): 2,014 to 6,081 s each on 4 vCPUs (AMD EPYC, Intel Xeon).", "r²SCAN relaxation, 128 runs (165 atoms): 111 to 1,196 s each on 16 vCPUs (AMD EPYC, Intel Xeon).", "HSE06 single point, 4 runs (165 atoms): 721 to 975 s each on 16 vCPUs (AMD EPYC, Intel Xeon)."]}